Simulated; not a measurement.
{"formula": "Cs2MgSn3Se8", "space_group": "P2_12_12_1", "property": "relaxed structure and ground state", "method": {"name": "r²SCAN0", "program": "dft", "in_general": "The crystal is relaxed with density functional theory in a plane-wave PAW code, using r²SCAN0, a hybrid of r²SCAN with a quarter of exact exchange, with spin. DFT starts from a learned potential's guess (PET-MAD or PET-OMat) where that lies near the starting structure, and from the starting structure too where the guess goes far. A few collinear magnetic orders are tried wherever a moment survives, and the relaxation keeps the starting symmetry unless such an order lowers it. All this is at 0 K, for perfectly ordered crystals, without zero-point energy, spin–orbit coupling, a Hubbard U or long-range dispersion forces. Here r²SCAN relaxes each crystal first and searches its magnetic orders. r²SCAN0 then relaxes it again on a coarser k-mesh, and its energy is corrected to the usual mesh by the change that r²SCAN shows between the two. In HSE06, where we tested it, that leaves an error of about 2 meV per atom in an insulator, and up to 20 in a metal. Where both functionals give a crystal no moments and a gap of over 0.15 eV, and r²SCAN shows that the coarser mesh displaces its structure, that is corrected in the same way.", "caveats": ["r²SCAN0 is meant for wide gaps. In our tests, those that it put under 5 eV were 0.8 eV too wide on average."]}, "values": {"volume_Å3_per_atom": 34.99, "density_g_per_cm3": 4.33, "formation_energy_eV_per_atom": -0.946, "band_gap_eV": 3.33, "least_direct_gap_eV": 3.33, "magnetic_order": "none"}, "structure": {"cell": {"a": 7.982, "b": 13.213, "c": 18.578}, "sites": [["Cs", "4a", 0.2477, 0.1939, 0.154], ["Cs", "4a", 0.2491, 0.8677, 0.0549], ["Mg", "4a", 0.0192, 0.999, 0.3483], ["Sn", "4a", 0.0078, 0.48, 0.652], ["Sn", "4a", 0.234, 0.4374, 0.9842], ["Sn", "4a", 0.2341, 0.4484, 0.3192], ["Se", "4a", 0.0064, 0.1069, 0.9531], ["Se", "4a", 0.0082, 0.101, 0.7396], ["Se", "4a", 0.0239, 0.8836, 0.2364], ["Se", "4a", 0.03, 0.8819, 0.4597], ["Se", "4a", 0.2315, 0.6206, 0.1544], ["Se", "4a", 0.2402, 0.6234, 0.9474], ["Se", "4a", 0.243, 0.8697, 0.8506], ["Se", "4a", 0.2385, 0.6343, 0.357]], "relaxed_in": "r²SCAN0", "starting_structure": "a measured one from the Crystallography Open Database", "before_relaxation": {"space_group": "P2_12_12_1", "cell": {"a": 7.905, "b": 12.766, "c": 18.474}, "sites": [["Cs", "4a", 0.2457, 0.1827, 0.1551], ["Cs", "4a", 0.2492, 0.8699, 0.0535], ["Mg", "4a", 0.0204, 0.9972, 0.3473], ["Sn", "4a", 0.0065, 0.482, 0.6519], ["Sn", "4a", 0.2327, 0.4298, 0.9848], ["Sn", "4a", 0.2371, 0.4483, 0.3198], ["Se", "4a", 0.0085, 0.1151, 0.9523], ["Se", "4a", 0.0126, 0.1069, 0.7389], ["Se", "4a", 0.027, 0.8819, 0.2333], ["Se", "4a", 0.0344, 0.8746, 0.458], ["Se", "4a", 0.2313, 0.6232, 0.1569], ["Se", "4a", 0.2395, 0.6228, 0.9497], ["Se", "4a", 0.2435, 0.8651, 0.8513], ["Se", "4a", 0.2442, 0.6418, 0.3559]]}}, "measured": ["Measured at an unlisted temperature: a = 7.905 Å, b = 12.766 Å and c = 18.474 Å (Morris et al., Chemistry of Materials, 2013; COD 4001811). The relaxed volume is 5.1% larger. In the measured cell, the relaxed fractional coordinates put every atom within 0.15 Å of its measured place. One Cs atom's nearest Cs in the measured crystal lies at 4.41 Å, and in the relaxed one those two lie 4.69 Å apart. Either the calculation or the measurement may be at fault, since published coordinates are often much less sure than the cell."], "notes_on_the_results": {"notes": ["Relaxed Cs₂MgSn₃Se₈: space group P2_12_12_1, 56 atoms in the primitive cell, 34.99 Å³ per atom, 4.33 g/cm³", "Neighbours: Cs1 has 9 Se at 3.75 to 4.35 Å [2 more Se at 4.64 to 4.73 Å]. Cs2 has 9 Se at 3.75 to 4.16 Å. Mg has 4 Se (2 at 2.57, 1 at 2.58 and 1 at 2.59 Å) [MgSe₄ tetrahedron, angles 99 to 115°]. Sn1, Sn2 and Sn3 have 4 Se at 2.46 to 2.57 Å [SnSe₄ tetrahedron, angles 96 to 118°]. Se1 and Se6 have 2 Sn at 2.54 to 2.57 Å (84 to 99° apart) and 3 Cs at 3.80 to 4.35 Å. Se2 and Se8 have 2 Sn at 2.53 to 2.57 Å (84 to 98° apart) and 2 Cs at 3.95 to 4.18 Å. Se3 and Se7 have 1 Sn at 2.46 to 2.48 Å, 1 Mg at 2.57 to 2.58 Å and 2 Cs at 3.75 to 3.89 Å. Se4 has 1 Sn at 2.46 Å, 1 Mg at 2.59 Å and 3 Cs (1 at 3.94, 1 at 4.14 and 1 at 4.15 Å). Se5 has 1 Sn at 2.47 Å, 1 Mg at 2.57 Å and 1 Cs at 3.75 Å. The shortest Sn–Sn distance is 3.43 Å and Mg–Sn 3.77 Å.", "Formation energy: −0.946 eV per atom, from bcc Cs (space group Im-3m), hcp Mg (space group P6_3/mmc), grey Sn (space group Fd-3m) and trigonal Se (space group P3_121).", "Magnetism: no moments.", "r²SCAN had relaxed the crystal to 35.20 Å³ per atom.", "Band gap (r²SCAN0): 3.33 eV, direct, at Γ. On this structure r²SCAN's gap is 1.90 eV, and direct. r²SCAN0 is meant for wide gaps. In our tests, those that it put under 5 eV were 0.8 eV too wide on average."]}, "run_times": {"this_calculation": ["The learned potential PET-MAD, first guess at the structure, which DFT may not use (56 atoms): 27 s on 4 vCPUs (AMD EPYC).", "r²SCAN single point, 3 runs (56 atoms): from 52 s (6 k-points, spin-polarised) to 3.5 min (24 k-points) on 16 vCPUs (AMD EPYC), summing to 5.3 min.", "r²SCAN single point, 2 runs (56 atoms, 2 k-points): 26 to 31 s each on 4 vCPUs (Intel Xeon).", "r²SCAN relaxation, 5 runs (56 atoms): from 23 s (2 k-points, 7 steps) to 5.5 min (24 k-points, 7 steps) on 16 vCPUs, summing to 10 min.", "r²SCAN0 relaxation (56 atoms, 2 k-points, 8 steps): 4.6 min on 32 vCPUs (Intel Xeon).", "r²SCAN0 single point (56 atoms, 2 k-points): 99 s on 32 vCPUs (Intel Xeon).", "r²SCAN single point with band energies, 2 runs (56 atoms, 6 k-points): 47 s (bands at 9 k-points) and 89 s (bands at 27 k-points) on 16 vCPUs (AMD EPYC).", "r²SCAN0 single point with band energies (56 atoms, 4 k-points, bands at 2 k-points): 3.4 min on 32 vCPUs (AMD EPYC).", "Together these used 10 vCPU-hours."]}}